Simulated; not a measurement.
{"material": "amorphous Si₈₅Y₁₀Ta₅ oxynitride with 21% N", "family": "silicate, aluminate and oxynitride glasses", "design": {"Al": 0, "Mg": 0, "Sr": 0, "La": 0, "Y": 10, "Sc": 0, "Ta": 5, "Ti": 0, "nitrogen": 21}, "nominal_atomic_percent": {"Si": 30.5, "Y": 3.59, "Ta": 1.79, "O": 50.66, "N": 13.47}, "method": "A learned potential (a NEP fitted to r²SCAN) cooled 16 melts of about 400 atoms from 4128 K at 7 K/ps in LAMMPS. Anions were kept from pairing in the melts, and any percentage of N in the name is of the anions. The densities and neighbours are the potential's, at 300 K, over the 16 that stayed amorphous. The mean coordination counts the anions around a cation, which lie within 2.1 Å of Si, 2.6 Å of Ta and 3 Å of Y, or 0.1 Å more for nitrogen. The neighbours are counted in the same way. The rest are means over small cells, which the potential quenched faster. r²SCAN in the DFT code relaxed the atoms without spin, in a cell whose volume the potential had set, and HSE06 was run on the result. A gap lies between a cell's highest filled and lowest empty levels at Γ, so tail and defect states count. The formation energy is from the elements' crystals and O₂ and N₂ molecules, with no correction. The quench is many orders of magnitude faster than any real melt's, and the glass has no hydrogen or pores, so a deposited film may be denser or lighter. This composition may crystallise, unmix or lose nitrogen when it is really melted.", "check_against_measurements": {"summary": "This method's density was compared with 56 measurements on bulk silicate, aluminate and oxynitride glasses, of which 23 were new after the potential's last refit. It was 4% low on average and 11% low at worst, in the only glass with Ta, and a change between two glasses was off by 3.7% (root mean square). Only one glass had Ti, and every one with nitrogen also had Mg, Sr, Sc, Y or La. The number density is the same quantity over the known mean mass, so it has the same errors. No deposited film was compared, and nor was any gap, formation energy or coordination number.", "properties": {"density": {"bar": "met", "least_change_taken_as_resolved": "8%"}, "number density": {"bar": "met", "least_change_taken_as_resolved": "8%"}}}, "density_g_per_cm3": {"mean": 3.04, "standard_error": 0.015}, "atoms_per_nm3": {"mean": 73.217, "standard_error": 0.379}, "mean_coordination": {"mean": 4.262, "standard_error": 0.007}, "formation_energy_ev_per_atom": {"mean": -2.521, "standard_error": 0.006}, "r2scan_gap_ev": {"mean": 3.342, "standard_error": 0.132}, "hse06_gap_ev": {"mean": 4.347, "standard_error": 0.128}, "each_glass_density_g_per_cm3": [3.061, 3.091, 3.115, 3.083, 2.937, 2.952, 3.082, 3.061, 2.954, 3.028, 3.144, 3.054, 3.038, 3.024, 3.005, 3.01], "neighbours": {"Si": {"O": {"number": 2.926, "distance_angstrom": 1.636}, "N": {"number": 1.079, "distance_angstrom": 1.728}}, "Ta": {"O": {"number": 3.026, "distance_angstrom": 1.978}, "N": {"number": 1.948, "distance_angstrom": 2.007}}, "Y": {"O": {"number": 4.878, "distance_angstrom": 2.377}, "N": {"number": 1.213, "distance_angstrom": 2.463}}}, "small_cells": {"asked": 6, "relaxed": 6, "with_hse06": 6, "whose_relaxation_ended_early": 0, "with_crystalline_order": 0}, "run_times": ["a learned potential's quench at 7 K/ps in LAMMPS, 4 melts to a run, 4 runs (396 to 401 atoms): 4,804 to 4,907 s each on 4 vCPUs (Intel Xeon).", "a learned potential's quench of 6 small cells in LAMMPS (81 atoms): 263 s on 4 vCPUs (Intel Xeon).", "r²SCAN relaxation, 6 runs (78 to 81 atoms): 33 to 50 s each on 16 vCPUs (AMD EPYC, Intel Xeon).", "r²SCAN single point, 6 runs (78 to 81 atoms): 6 to 13 s each on 16 vCPUs (AMD EPYC, Intel Xeon).", "HSE06 single point, 6 runs (78 to 81 atoms): 13 to 20 s each on 16 vCPUs (AMD EPYC, Intel Xeon)."]}